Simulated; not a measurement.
{"formula": "CaIrGa5", "space_group": "P4/mmm", "property": "plasma frequency and Fermi velocity", "method": {"name": "r²SCAN", "program": "The DFT code and BoltzTraP2 26.3.1", "known_error": "In our tests on 28 metals, its plasma frequencies missed the measured ones by 13% in the median and were mostly too high, most of all in the magnets Fe and FeSn, at 1.7 and 2.6 times the measured."}, "notes": ["BoltzTraP2 interpolated the bands from 165 irreducible k-points. The sums over the Fermi surface are at 300 K, without spin–orbit coupling. The plasma frequency is Drude's, unscreened. All electrons are taken to have one mean free path λ, which isn't calculated. Correlations that make electrons heavier are left out."], "values": {"plasma_frequency_eV": 4.91, "rms_fermi_velocity_1e5_m_per_s": 7.82, "resistivity_times_mean_free_path_1e-16_ohm_m2": 16.8, "lowest_plasma_frequency_eV": 4.67, "highest_plasma_frequency_eV": 5.02, "resistivity_times_mean_free_path_along_best_axis_1e-16_ohm_m2": 15.6, "resistivity_times_mean_free_path_along_worst_axis_1e-16_ohm_m2": 20.0}, "structure": {"cell": {"a": 4.339, "c": 6.791}, "sites": [["Ca", "1a", 0, 0, 0], ["Ir", "1b", 0, 0, 0.5], ["Ga", "1c", 0.5, 0.5, 0], ["Ga", "4i", 0, 0.5, 0.3029]], "relaxed_in": "r²SCAN", "starting_structure": "a calculated one from the Alexandria database"}, "ground_state": {"method": "r²SCAN", "program": "dft", "energy_above_hull_meV_per_atom": 60, "magnetic_order": "none"}, "notes_on_the_results": {"notes": ["The plasma frequency is 5.02 eV in the ab plane and 4.67 along c, with a root mean square of 4.91. On their own k-mesh, these sums have 0.28 states per eV and atom at the Fermi level.", "The resistivity times λ is 15.6 × 10⁻¹⁶ Ω m² in the ab plane and 20.0 along c, with a harmonic mean of 16.8."]}, "run_times": {"this_property": ["r²SCAN single point with band energies, 2 runs (7 atoms, 384 k-points): 12 s (bands at 72 k-points) and 13 s (bands at 165 k-points) on 4 vCPUs (AMD EPYC).", "r²SCAN single point with band energies (7 atoms, 384 k-points, bands at 320 k-points): 9 s on 16 vCPUs (AMD EPYC).", "BoltzTraP2, band interpolation and Boltzmann transport, 2 runs (7 atoms, 4 bands): 8 s (165 irreducible k-points) and 9 s (72 irreducible k-points) on 4 vCPUs (AMD EPYC).", "Together these used 5.2 vCPU-minutes."]}}